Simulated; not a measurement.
{"formula": "GdPd3As2", "space_group": "C2/m", "property": "relaxed structure and formation energy", "method": {"name": "r²SCAN", "program": "dft", "known_error": "On compounds other than oxides and halides in our tests, it missed measured formation enthalpies by 0.06 eV per atom and volumes by 1.6% on average. Its competing phases and elements may have used any of our builds. Put on one zero, their energies agreed within 0.13 meV per atom in nine of ten, but about one magnetic run in fifty ended in another state."}, "notes": ["A learned potential took the relaxation's first steps, and DFT finished it. No distortion of lower symmetry was looked for, except any that an order of spins or orbitals brings, so the crystal may be unstable against one.", "The hull is built from a list of measured and predicted phases of these elements, in the same method. Most of those were relaxed by a learned potential and then loosely by DFT, which in a few left the potential's cell as it was.", "In our tests the cohesive energies of 22 transition metals missed by 0.4 eV per atom on average, and a compound carries its elements' errors in proportion.", "The states at the Fermi level are averaged over about 0.1 eV.", "A label such as Gd1 counts that element's sites, in the structure's order.", "Our list of phases has no other structure of this formula, so none was compared.", "r²SCAN can choose the wrong magnetic order in a metal."], "caution": "Some of these results are doubtful; see the notes after them.", "structure": {"cell": {"a": 16.642, "b": 4.057, "c": 10.012, "beta": 107.69}, "sites": [["Gd", "2a", 0, 0, 0], ["Gd", "4i", 0.1531, 0, 0.7002], ["Pd", "2d", 0, 0.5, 0.5], ["Pd", "4i", 0.0428, 0, 0.3309], ["Pd", "4i", 0.2225, 0, 0.3895], ["Pd", "4i", 0.3198, 0, 0.0337], ["Pd", "4i", 0.3778, 0, 0.8013], ["As", "4i", 0.1995, 0, 0.132], ["As", "4i", 0.364, 0, 0.5453], ["As", "4i", 0.4601, 0, 0.2116]], "relaxed_in": "r²SCAN", "before_relaxation": {"source": "a calculated one from the Materials Project", "space_group": "C2/m", "cell": {"a": 16.33, "b": 4.005, "c": 9.75, "beta": 107.9}, "sites": [["Gd", "2a", 0, 0, 0], ["Gd", "4i", 0.1551, 0, 0.7015], ["Pd", "2d", 0, 0.5, 0.5], ["Pd", "4i", 0.043, 0, 0.3311], ["Pd", "4i", 0.2214, 0, 0.3909], ["Pd", "4i", 0.3197, 0, 0.0328], ["Pd", "4i", 0.3783, 0, 0.8018], ["As", "4i", 0.1991, 0, 0.1321], ["As", "4i", 0.3638, 0, 0.5455], ["As", "4i", 0.4604, 0, 0.2134]]}}, "values": {"formation_energy_eV_per_atom": -0.843, "energy_above_hull_meV_per_atom": 0, "cohesive_energy_eV_per_atom": 4.52, "band_gap_eV": 0.0, "states_at_fermi_level_per_eV_per_atom": 0.43, "unenhanced_sommerfeld_coefficient_mJ_per_K2_per_mol_of_atoms": 1.0, "density_g_per_cm3": 9.69, "volume_Å3_per_atom": 17.89, "magnetic_order": "antiferromagnetic", "kind_of_order_is_decided_in_this_method": false, "net_moment_μB_per_formula_unit": 0.0, "dimensions_of_bonding": 3, "is_polar": false, "nearest_neighbours_Å": {"Pd–As": 2.4, "Gd–As": 3.08, "Gd–Pd": 3.12}, "neighbours": {"Gd1": "6 Pd (4 at 3.12 and 2 at 3.17 Å) and 6 As (4 at 3.15 and 2 at 3.18 Å) [GdAs₆ octahedron, angles 80 to 100°]", "Gd2": "6 As (2 at 3.08, 2 at 3.13 and 2 at 3.23 Å) and 11 Pd at 3.18 to 3.64 Å [GdAs₆ trigonal prism]", "Pd1": "4 As (2 at 2.44 and 2 at 2.76 Å, the nearest two 180° apart), 4 Pd at 2.87 Å and 4 Gd at 3.39 Å", "Pd2": "4 As (2 at 2.54 and 2 at 2.62 Å), 5 Pd (3 at 2.87 and 2 at 2.94 Å) and 3 Gd (1 at 3.17, 1 at 3.18 and 1 at 3.59 Å)", "Pd3": "4 As (1 at 2.40, 1 at 2.49 and 2 at 2.68 Å), 5 Pd (1 at 2.87 and 4 at 2.94 Å) and 2 Gd at 3.21 Å [PdAs₄ tetrahedron, uneven bonds, angles 98 to 119°]", "Pd4": "4 As (1 at 2.47, 1 at 2.49 and 2 at 2.58 Å), 3 Pd (1 at 2.78 and 2 at 3.00 Å) and 5 Gd (2 at 3.27, 1 at 3.64 and 2 at 3.72 Å) [PdAs₄ tetrahedron, angles 104 to 114°]", "Pd5": "4 As (1 at 2.50, 2 at 2.60 and 1 at 2.74 Å), 5 Pd (1 at 2.78 and 4 at 2.94 Å) and 3 Gd (2 at 3.12 and 1 at 3.56 Å)", "As1": "6 Pd (2 at 2.49, 2 at 2.58 and 2 at 2.60 Å) and 3 Gd (1 at 3.18 and 2 at 3.23 Å)", "As2": "7 Pd at 2.40 to 2.68 Å and 2 Gd at 3.13 Å", "As3": "5 Pd at 2.47 to 2.76 Å and 4 Gd (2 at 3.08 and 2 at 3.15 Å)"}, "lowest_mixture_of_other_formulas": [{"formula": "GdPd4As2", "space_group": "P4_2/mnm", "share_of_atoms": 0.467, "formation_energy_eV_per_atom": -0.77, "structure_is_by_analogy": true}, {"formula": "Pd7As3", "space_group": "R-3", "share_of_atoms": 0.333, "formation_energy_eV_per_atom": -0.376, "structure_is_by_analogy": true}, {"formula": "GdAs", "space_group": "Fm-3m", "share_of_atoms": 0.2, "formation_energy_eV_per_atom": -1.746, "structure_is_from": "the Materials Project"}], "energy_above_that_mixture_meV_per_atom": -9}, "notes_on_the_results": {"notes": ["Through its 6 As, Gd1 shares edges with 4 Gd and 10 Pd, and corners with 8 Gd (Gd–As–Gd 138 to 153°) and 12 Pd. Through its 6 As, Gd2 shares faces with 2 Gd, edges with 1 Gd and 11 Pd, and corners with 4 Gd (Gd–As–Gd 138 to 153°) and 14 Pd. Through its 4 As, each Pd shares edges with 3 to 5 Gd and 3 to 7 Pd, and corners with 3 to 6 Gd and 6 to 13 Pd (Pd–As–Pd 98 to 144°).", "The formation energy is relative to ferromagnetic hcp Gd, fcc Pd (ferromagnetic in r²SCAN, unlike the real metal; the moments lower that metal by about 10 meV per Pd atom) and black As (not its usual form).", "The relaxed crystal is itself among the listed phases, one from the Materials Project, and the Materials Project or the COD lists a sample in its space group.", "The magnetic order is undecided, since the lowest states are too close to rank with confidence."]}, "run_times": {"relaxation_and_ground_state": ["r²SCAN single point (18 atoms, 36 k-points, spin-polarised): 45 s on 4 vCPUs (AMD EPYC).", "r²SCAN single point, 21 runs (spin-polarised): from 14 s (18 atoms, 108 k-points, light settings) to 76 s (36 atoms, 144 k-points) on 16 vCPUs (AMD EPYC), summing to 13 min.", "r²SCAN relaxation (18 atoms, 120 k-points, spin-polarised, 5 steps): 47 s on 16 vCPUs (AMD EPYC).", "r²SCAN single point with band energies (36 atoms, 144 k-points, bands at 132 k-points, spin-polarised): 3.9 min on 16 vCPUs (AMD EPYC).", "Together these used 4.7 vCPU-hours."]}}